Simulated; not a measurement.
{"formula": "Ga2SbP", "space_group": "I-42d", "property": "point defect", "of": {"defect": "interstitial H"}, "method": {"name": "r²SCAN supercell at one k-point, searched from several starting structures in PBEsol, corrected for its size, and set against HSE06's band edges", "program": "VASP 6.6.1, with our DFT code for the band edges and the permittivity, and pydefect 0.10.1 for the correction", "known_error": "Hydrogen's levels were 0.07 eV from measured ones on average in eight semiconductors; formation energies were 0.5 eV off for Schottky and Frenkel pairs, nearly all in halides, and a like calculation of neutral oxygen vacancies was 0.8 eV off."}, "notes": ["Charges from +1 to −1 were calculated, in a supercell of 48 atoms whose images lie 10.8 Å apart. There, at one mean-value k-point, away from Γ, VASP relaxed twelve defect structures with PBEsol, and then, with r²SCAN, the best at each charge that the defect held. A relaxation stops, often at its first step in the second functional, once it is predicted to gain under 4 meV more in the first or 8 meV in the second, and that gain is counted. One that runs out of steps may have up to 50 meV left. The size correction (after Kumagai and Oba) uses a static permittivity of 14.0.", "H₂ is taken as no richer than at 1000 K and 1 bar, and all else is at 0 K.", "Only its likeliest places were calculated, so a lower one may have been missed. Only the nearest neighbours are listed, so longer bonds may be left out.", "The remaining notes are on the crystal's structure and ground state.", "The gap in r²SCAN is typically 20 to 30% too narrow, by our tests.", "With spin–orbit coupling a gap in r²SCAN is usually too narrow, so it needn't be nearer the real one than the gap without."], "values": {"host_band_gap_eV": 1.6, "stable_charges": [1, -1], "transition_levels": [{"charges": "+1/-1", "above_valence_band_eV": 0.73, "below_conduction_band_eV": 0.87}], "formation_energy_with_fermi_level_at_valence_band_top_eV": {"+1": 1.31, "0": 2.42, "-1": 2.77}, "formation_energy_with_fermi_level_in_mid_gap_eV": 1.97, "growth_for_these_energies": {"favours_the_defect": "most", "chemical_potentials_from_elements_at_0_K_eV": {"H": -0.71}, "in_equilibrium_with": ["H₂ gas at 1000 K and 1 bar"]}, "capture_of_a_carrier": {"charge_before": 0, "captures": "hole", "zero_phonon_line_eV": 1.1, "relaxation_energy_eV": 0.32, "mean_phonon_energy_meV": 116, "huang_rhys_factor": null, "classical_barrier_to_nonradiative_capture_eV": 0.48, "emission_peak_if_radiative_eV": 0.78, "emission_width_at_300_K_eV": 0.46}}, "structure": {"cell": {"a": 5.795, "c": 11.494}, "sites": [["Ga", "8d", 0.2872, 0.25, 0.125], ["Sb", "4a", 0, 0, 0], ["P", "4b", 0, 0, 0.5]], "relaxed_in": "r²SCAN", "starting_structure": "a calculated one from the Alexandria database"}, "ground_state": {"method": "r²SCAN", "program": "our DFT code", "energy_above_hull_meV_per_atom": 37, "magnetic_order": "none"}, "notes_on_the_results": {"notes": ["Aligned by the mean electrostatic potential, HSE06's valence-band top lies 0.19 eV below r²SCAN's, and its conduction-band bottom 0.19 eV above r²SCAN's, whose gap is 1.21 eV with the supercell's settings. These values leave out spin–orbit coupling, which narrows the ground state's gap by 0.10 eV. Unless it is said below, a deep level stays put while those edges move, so its depth changes by that edge's shift.", "The level (+1/−1) takes more than one electron at once (negative U), and there the charge 0 lies 0.37 eV higher.", "At a charge of +1, it has 1 P at 1.41 Å. At a charge of −1, it has 2 Ga at 1.79 to 1.82 Å.", "At a charge of 0 the defect can capture a hole from the valence-band top, which frees 1.10 eV. The atoms then move, by 2.9 amu^½ Å in mass-weighted distance, and give 0.32 eV to phonons, so the emission peaks at 0.78 eV. Of that relaxation, 0.03 eV is the correction for the cell's size, mostly for the ions' polarisation beyond it. The motion and its forces are only those within the cell. By the forces that set off that motion, the phonons' mean energy is 116 meV, and so the Huang–Rhys factor is 2.8. That makes the band 0.45 eV wide at half its height in the cold, and 0.46 eV at 300 K. The two states' parabolas cross 0.48 eV up, which is the classical barrier to capture without light. Any error in HSE06's gap passes into these energies. This capture is at the level (+1/0), 1.10 eV above the valence-band top and 0.50 eV below the conduction-band bottom. That isn't among the levels above, since the state at a charge of 0 misses being stable by 0.37 eV where it comes nearest. In that state, with one unpaired electron and 68% of the atoms' spin on one Ga and one P, it has 1 P at 1.55 Å and 1 Ga at 1.77 Å. Stiff modes rule the phonons' mean energy, and far softer ones the atoms' motion, so that Huang–Rhys factor can't be trusted. In our tests in GaN, this method's emission peaks were 0.15 to 0.9 eV too low."]}, "run_times": {"this_property": ["Our DFT code, r²SCAN single point (8 atoms, 75 k-points): 10 s on 4 vCPUs (Intel Xeon Platinum 8259CL).", "Our DFT code, HSE06 single point with band energies (8 atoms, 75 k-points, bands at 3 k-points): 62 s on 16 vCPUs (Intel Xeon).", "Our DFT code, r²SCAN single point with band energies (8 atoms, 5×5×5 k-mesh, bands at 4 k-points): 13 s on 4 vCPUs (Intel Xeon Platinum 8259CL).", "Our DFT code, r²SCAN DFPT Γ-point phonons, permittivity and Born charges with their ground state (8 atoms, 147 k-points, 9×9×9 k-mesh for the density and further k-points of its own for the field's response): 66 s on 16 vCPUs (AMD EPYC).", "pydefect, finite-size charge corrections, 14 runs: 2 to 3 s each on 4 vCPUs, summing to 32 s.", "Its runs, timed or not, include those on the perfect crystal, and any on an element, but not those behind its hull of competing phases."]}}